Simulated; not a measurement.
{"material": "amorphous Al₂Zn₂O₅ on 4H-SiC", "family": "amorphous insulators on GaN and silicon carbide", "design": {"channel": "4H-SiC", "host": "Al", "guest": "Zn", "share": 0.5, "nitrogen": 0}, "what": "band alignment of amorphous Al₂Zn₂O₅ on 4H-SiC(0001)", "method": "The line-up is the mean of 10 stacks in r²SCAN, and the insulator's edges are the median of 6 vibrating cells in dielectric-dependent PBE0. All were quenched with the learned potential PET-MAD. The channel's edges are HSE06's, with spin–orbit coupling. The code is our DFT code, but for the channel's lattice and spin–orbit shift and the permittivity, which are VASP's. The interfaces are abrupt, with no interlayer. A stack has a gap if r²SCAN gives it over 0.3 eV at its one k-point. The others are averaged in, and the barriers are unsound if they are the majority. The optical permittivity is from r²SCAN in VASP.", "check_against_measurements": {"summary": "Barriers for holes were compared with 18 photoemission values from three groups, mostly of simple oxides on GaN. A change of insulator within one group's values was 0.63 eV off, against 1.03 eV for predicting no change, but among the metal oxides alone it was hardly better than predicting no change. Barriers for electrons failed the same check (1.6 eV off, no better than no change), and oxynitrides, the interface's own dipole and the other properties are unchecked.", "properties": {"barrier for holes": {"bar": "missed, with an error in a change of 0.63 eV, where 0.5 was allowed and predicting no change gives 1.03", "least_change_taken_as_resolved": "0.65 eV"}}, "failed": {"barrier for electrons": "an error in a change of 1.63 eV, against a bar of 0.50 and 1.60 for predicting no change"}}, "known_limit": "Against 12 measured cases on GaN and SiC, ten of this method's conduction edges were within about 0.8 eV, as often high as low. MgO's was about 3 eV too low, and that of an oxide of Al and Ti 1.5 eV too high. So a change in the barrier for electrons between insulators was no better than predicting none.", "caveats": ["By our own rule, a cell is partly crystallised if its cations' strongest Bragg peak is over half a perfect crystal's. Glassy ones have 0.15 to 0.4 of it, and some lie between.", "The hybrid's gaps of these glasses can miss those of real films by about 2 eV either way. Silica's is 9.9 eV against a measured 8.9 (Afanas'ev and Stesmans, 2000), and MgO's barriers on GaN are 2.3 eV for holes and 0.1 for electrons, against a measured 1.2 and 2.8 (Supardan and colleagues, 2019)."], "against_photoemission": "This very pair wasn't compared. In the check's Al₂O₃ on 4H-SiC, the insulator's conduction edge over the channel's valence edge is 0.82 eV below one group's measured value, and the barrier for holes is 0.71 eV above one group's measured value. In the check's Al₂Hf₂O₇ on 4H-SiC, the insulator's conduction edge over the channel's valence edge is 0.24 eV below one group's measured value, and the barrier for holes is 1.01 eV above one group's measured value. This design may miss by another amount.", "percent_of_stacks_with_a_gap": 100.0, "channel_gap_ev": 3.137, "values": {"electron_barrier_ev": -0.526, "hole_barrier_ev": 2.688, "insulator_gap_ev": 5.299, "density_g_cm3": 3.774, "optical_permittivity": 2.977}, "standard_errors_of_sampling": {"electron_barrier_ev": 0.094, "hole_barrier_ev": 0.107, "insulator_gap_ev": 0.1, "density_g_cm3": 0.022, "optical_permittivity": 0.02}, "partly_crystallised_but_counted_with_the_rest": {"stacks": "0 of 10", "cells_of_the_glass": "0 of 6"}, "definitions": "The barrier for holes is the channel's valence edge less the insulator's, and that for electrons is the insulator's conduction edge less the channel's. By our own rule, the glass's valence edge passes over one filled level for every 20 anions, which in oxides usually puts it 0.2 to 0.7 eV under the highest, and with nitrogen can put it further. Its conduction edge passes over up to as many empty levels that are spread over fewer than ten atoms.", "run_times": ["r²SCAN and HSE06 on the channel's crystal in our DFT code (8 atoms): 8 s on 16 vCPUs (Intel Xeon).", "melt, quench and vibrations of the glass with PET-MAD, 6 runs (135 atoms): 1,698 to 4,208 s each on 4 vCPUs (AMD EPYC, Intel Xeon).", "r²SCAN relaxation of the glass in our DFT code, 6 runs (135 atoms): 118 to 865 s each on 16 vCPUs (AMD EPYC, Intel Xeon).", "levels of the glass in our DFT code, once with HSE06 and twice with dielectric-dependent PBE0, 6 runs (135 atoms): 339 to 530 s each on 16 vCPUs (AMD EPYC).", "melt and quench of the insulator on the channel with PET-MAD, 10 runs (306 atoms): 753 to 2,577 s each on 16 vCPUs (AMD EPYC, Intel Xeon).", "r²SCAN relaxation of the stack in our DFT code, 10 runs (402 atoms): 156 to 491 s each on 16 vCPUs (AMD EPYC, Intel Xeon)."]}